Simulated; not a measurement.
{"formula": "ZrCo2Ni4", "space_group": "I4/mmm", "property": "orbital make-up of the electronic states", "method": {"name": "r²SCAN, with Löwdin's projections of the states", "program": "our DFT code", "known_error": "In our tests on 61 crystals, our DFT code and VASP agreed within 0.05 eV on a centre and 1 point on a share nine times in ten, but another choice of orbitals often changes a share by 10 to 60% of itself, and typically moves a centre by 0.1 eV, or by 0.3 for an early metal's d and 0.7 for a metal's p."}, "notes": ["Our DFT code projects the states on free atoms' orbitals, made orthogonal by Löwdin's method, and our own script averages over energy, so counts and shares are approximate.", "A shell's centre is the mean energy of the middle 80% of its filled states, over all its element's atoms, and its marks are the means around their 10% and 90% points. Its count includes its share of the bonds, so a formally empty shell has one too.", "Energies are from the Fermi level, and states are counted down to −12 eV, or −17 for Zr 4d. A shell may have gaps between its marks, so its centre is a mean and needn't be a level. Weight in a distant band can pull a mark far out, and the centre too.", "Densities of states are of both spins, and are converged to about 5%, except beside narrow peaks and in dips. Those at the Fermi level are averaged over about 0.1 eV, so beside a steep edge they take in its tail.", "The rest of the states lies in shells that aren't named, such as most elements' outer s, or in no orbital, as between the atoms. Most metals' empty p shells aren't projected on, so their neighbours' counts and shares take in part of that weight.", "The remaining notes are on the crystal's structure and ground state.", "r²SCAN puts the magnetic metals Cr, Fe and Co too low in energy beside many of their compounds, so one that has been made can seem unstable, most of all where that element is among its competing phases.", "r²SCAN can give a metal moments that are too large, or that the real one lacks, and can choose the wrong order."], "values": {"filled_shells": {"Zr 4d": {"electrons_per_atom": 3.2, "centre_eV": -2.89, "lower_mark_eV": -5.2, "upper_mark_eV": -0.5}, "Co 3d": {"electrons_per_atom": 7.7, "centre_eV": -3.01, "lower_mark_eV": -4.9, "upper_mark_eV": -0.9}, "Ni 3d": {"electrons_per_atom": 8.8, "centre_eV": -2.13, "lower_mark_eV": -3.9, "upper_mark_eV": -0.7}}, "states_at_the_fermi_level_per_eV_per_atom": 0.87, "mean_states_per_eV_per_atom_in_ranges_from_the_fermi_level": {"−1.5 to 0 eV": 1.53, "−0.3 to 0 eV": 1.15, "0 to 0.3 eV": 0.65, "0 to 1.5 eV": 0.8}, "shares_at_the_fermi_level_percent": {"Ni 3d": 50, "Co 3d": 26, "Zr 4d": 12, "the rest": 12}, "states_at_the_fermi_level_per_eV_per_atom_of_its_element": {"Zr 4d": 0.71, "Co 3d": 0.8, "Ni 3d": 0.76}}, "structure": {"cell": {"a": 6.054, "c": 4.627}, "sites": [["Zr", "2a", 0, 0, 0], ["Co", "4d", 0, 0.5, 0.25], ["Ni", "8h", 0.3046, 0.3046, 0]], "relaxed_in": "r²SCAN", "starting_structure": "a calculated one from the Alexandria database"}, "ground_state": {"method": "r²SCAN", "program": "our DFT code", "energy_above_hull_meV_per_atom": 79, "magnetic_order": "ferromagnetic"}, "notes_on_the_results": {"notes": ["Within 1.5 eV of the Fermi level the density of states, per eV and atom and averaged over about 0.1 eV, is highest (2.65) at −1.05 eV. Within 1.5 eV of the Fermi level it is lowest (0.54) at +1.25 eV."]}, "run_times": {"this_property": ["Our DFT code, r²SCAN single point with density of states (7 atoms, 10×10×10 k-mesh, 18×18×18 k-mesh for the density of states, spin-polarised): 37 s on 16 vCPUs (AMD EPYC)."]}}